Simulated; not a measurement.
{"formula": "LaCoNi2", "space_group": "R-3m", "property": "Bader charges", "method": {"name": "r²SCAN, with Bader's analysis of the density", "program": "our DFT code", "known_error": "In our tests on over 100 crystals, our DFT code's and VASP's mean charges of an element differed by 0.01 e in the median, and by about 0.3 e at most, in perchlorates, where our DFT code's match a calculation with all the electrons."}, "notes": ["A Bader charge is not an oxidation state: in a salt it's usually smaller, and in an alloy it also counts how the atoms share the space.", "Our own script averages the atoms' charges, and gives any maximum of the density on a bond between two like atoms of a non-metal or metalloid to those atoms.", "Electrons between the atoms, as in an electride, count as an atom's unless the density has a maximum there.", "The remaining notes are on the crystal's structure and ground state.", "r²SCAN puts the magnetic metals Cr, Fe and Co too low in energy beside many of their compounds, so one that has been made can seem unstable, most of all where that element is among its competing phases.", "r²SCAN can give a metal moments that are too large, or that the real one lacks, and can choose the wrong order."], "structure": {"cell": {"a": 4.075, "c": 14.691}, "sites": [["La", "3a", 0, 0, 0], ["Co", "3b", 0, 0, 0.5], ["Ni", "6c", 0, 0, 0.193]], "relaxed_in": "r²SCAN", "starting_structure": "a calculated one from the Alexandria database"}, "values": {"mean_charges_e": {"La": 1.44, "Co": -0.18, "Ni": -0.63}, "mean_basin_volumes_Å3": {"La": 22.8, "Co": 15.8, "Ni": 15.9}}, "ground_state": {"method": "r²SCAN", "program": "our DFT code", "energy_above_hull_meV_per_atom": 42, "magnetic_order": "antiferromagnetic"}, "run_times": {"this_property": ["Our DFT code, r²SCAN single point with Bader charges (8 atoms, 722 k-points, spin-polarised): 32 s on 16 vCPUs (AMD EPYC)."]}}